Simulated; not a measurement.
{"formula": "Ba2Sr3Mg2", "space_group": "Cmmm", "property": "electric field gradients and quadrupole couplings", "method": {"name": "r²SCAN", "program": "dft", "known_error": "In our tests on 74 crystals, 83 quadrupole couplings of various elements lay typically 10% from the measured ones, and within 25% four times in five, though small ones can be far off."}, "notes": ["The gradients are for atoms at rest. Vzz is the tensor's principal value of largest size. A coupling is the size of eQVzz/h, for the isotope's tabulated quadrupole moment Q (Stone, IAEA, INDC(NDS)-0833, 2021). A site's number counts its element's sites in the structure's order."], "caution": "Some of these results are doubtful; see the notes after them.", "structure": {"cell": {"a": 4.3, "b": 37.405, "c": 4.233}, "sites": [["Ba", "4i", 0, 0.1968, 0], ["Sr", "2c", 0.5, 0, 0.5], ["Sr", "4i", 0, 0.0836, 0], ["Mg", "4j", 0, 0.3634, 0.5]], "relaxed_in": "r²SCAN", "starting_structure": "a calculated one from the Alexandria database"}, "values": {"sites": {"Ba": {"Vzz_1e21_V_per_m2": 1.39, "asymmetry": 0.58, "isotope": "137Ba", "quadrupole_coupling_size_MHz": 7.91, "highest_NQR_line_MHz": 4.17}, "Sr1": {"Vzz_1e21_V_per_m2": -1.21, "asymmetry": 0.18, "isotope": "87Sr", "quadrupole_coupling_size_MHz": 8.9, "highest_NQR_line_MHz": 1.48}, "Sr2": {"Vzz_1e21_V_per_m2": 0.55, "asymmetry": 0.11, "isotope": "87Sr", "quadrupole_coupling_size_MHz": 4.04, "highest_NQR_line_MHz": 0.672}, "Mg": {"Vzz_1e21_V_per_m2": 0.24, "asymmetry": 0.27, "Vzz_axis": "along b", "isotope": "25Mg", "quadrupole_coupling_size_MHz": 1.16, "highest_NQR_line_MHz": 0.343}}}, "ground_state": {"method": "r²SCAN", "program": "dft", "energy_above_hull_meV_per_atom": 51, "magnetic_order": "none"}, "notes_on_the_results": {"notes": ["At Mg, a coarser mesh of k-points changes the gradient by 7%.", "At Ba, Sr1 and Sr2, a coarser mesh of k-points may change the gradient by up to a quarter, or by 0.04 × 10²¹ V/m² where it is small."]}, "run_times": {"this_property": ["r²SCAN single point with electric field gradients, 2 runs (7 atoms): 12 s (675 k-points) and 20 s (1,280 k-points) on 16 vCPUs (AMD EPYC)."]}}